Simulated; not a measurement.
{"formula": "BaS3", "space_group": "Aea2", "property": "lattice thermal conductivity", "of": {"temperature_K": 300}, "method": {"name": "the phonons' Boltzmann equation by relaxation times, with three-phonon and isotope scattering, and wave-like tunnelling between branches, on forces from r²SCAN+rVV10", "program": "The DFT code and phono3py 4.13, with our own scripts for the force constants", "known_error": "In our tests near 300 K, some in PBEsol, crystals that were too anharmonic for this method or had imaginary modes came out at 0.3 to 4 times the measured value."}, "notes": ["An element's sites are numbered in the order in which the structure lists them.", "Wavevectors q are in the reciprocal axes of the conventional cell.", "The remaining notes are on the crystal's structure and ground state.", "The gap in r²SCAN+rVV10 is typically 20 to 30% too narrow, by our tests."], "caution": "Some of these results are doubtful; see the notes after them.", "structure": {"cell": {"a": 6.95, "b": 8.625, "c": 7.421}, "sites": [["Ba", "4a", 0, 0, 0], ["S", "4a", 0, 0, 0.4691], ["S", "8b", 0.1279, 0.1644, 0.6352]], "relaxed_in": "r²SCAN+rVV10", "starting_structure": "a calculated one from the Alexandria database"}, "values": {"conductivity_W_per_m_K": null}, "ground_state": {"method": "r²SCAN+rVV10", "program": "dft", "energy_above_hull_meV_per_atom": 54, "magnetic_order": "none"}, "notes_on_the_results": {"notes": ["The conductivity isn't settled, since the fitted force constants give imaginary phonons, among them a long sound wave of 4i cm⁻¹ at q = (0, 0, 1/7) (in the Brillouin zone of Aea2), moving the atoms mostly along b, with 59% of its kinetic energy on Ba and 41% on S (27% on S2 and 14% on S1), which may be the fit's error or a real instability.", "With the imaginary modes simply left out, phono3py gives 0.92 W/(m K) at 300 K, as a mean over directions, with principal values from 0.71 to 1.1. That is by relaxation times and tunnelling, and without four-phonon scattering. It may be far off, and counts as no value. In our test in DFT, five real crystals with modes of up to 110i cm⁻¹ came out at 0.3 to 1.9 times their measured conductivities.", "A separate calculation of its harmonic spectrum, by frozen waves, found no imaginary mode at its own wavevectors.", "The remaining notes are on the crystal's structure and ground state.", "The crystal lies 54 meV per atom above another structure of this formula, one from the Materials Project in space group P-42_1m."]}, "run_times": {"this_property": ["Drawing of randomly displaced supercells: 2 s on 4 vCPUs (AMD EPYC).", "r²SCAN+rVV10 single point, 160 runs: from 3 s (24 atoms, 12 k-points) to 19 s (40 atoms, 9 k-points) on 16 vCPUs, summing to 22 min.", "r²SCAN+rVV10 single point, 22 runs: from 11 s (24 atoms, 2×2×2 k-mesh) to 32 s (32 atoms, 6 k-points) on 4 vCPUs (Intel Xeon), summing to 7.6 min.", "r²SCAN DFPT permittivity and Born charges with their ground state (8 atoms, 108 k-points, further k-points of its own for the field's response): 27 s on 16 vCPUs (Intel Xeon).", "phono3py, harmonic phonons, after a fit of force constants to given forces (8 atoms, 1,458 q-points): 55 s on 16 vCPUs (AMD EPYC).", "phono3py, phonon Boltzmann transport by relaxation times with three-phonon scattering, after a fit of force constants to given forces (8 atoms, 1,458 q-points): 2.7 min on 16 vCPUs (Intel Xeon).", "Together these used 7.4 vCPU-hours."]}}